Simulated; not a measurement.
{"formula": "BaAu2SiTe4", "space_group": "I222", "property": "Raman spectrum", "method": {"name": "harmonic modes at Γ, from force constants by displacements in r²SCAN+rVV10, and Born charges and Raman tensors by perturbation theory in r²SCAN, with Placzek's formula for a powder's areas at 532 nm and 300 K, off resonance", "program": "The DFT code, with our own scripts for the modes, their symmetries and their areas", "known_error": "In our tests on 40 insulators, half of 110 measured Raman lines were met within 1.4%, and nine in ten within 7%."}, "notes": ["Strongest means of largest area. Widths aren't calculated, and a narrow line may stand taller.", "Only a few kinds of bond are examined in naming a mode's motion, so it may also stretch others.", "Polar modes are given at their transverse frequencies, with only the Raman area that is scattered within about 15 cm⁻¹ of those. Their longitudinal and oblique waves scatter at other frequencies, and are left out of the lines, the total and the shares.", "Stability away from Γ wasn't calculated.", "The values leave out spin–orbit coupling.", "The remaining notes are on the crystal's structure and ground state.", "The ground state's two gaps alone don't show whether spin–orbit coupling has inverted the bands.", "Without spin–orbit coupling, a narrow gap in r²SCAN+rVV10 of a compound of Sb, Te, Hg or Tl can be too wide as well as too narrow."], "caution": "Some of these results are doubtful; see the notes after them.", "structure": {"cell": {"a": 7.174, "b": 8.279, "c": 8.738}, "sites": [["Ba", "2a", 0, 0, 0], ["Au", "4j", 0, 0.5, 0.1676], ["Si", "2c", 0, 0, 0.5], ["Te", "8k", 0.201, 0.1814, 0.6653]], "relaxed_in": "r²SCAN+rVV10", "starting_structure": "a calculated one from the Open Quantum Materials Database"}, "values": {"lines_allowed_by_symmetry": 21, "strongest_line_cm-1": null, "strongest_line_percent_of_area": null, "strongest_line_efficiency_1e-9_per_cm_per_sr": null, "total_efficiency_1e-9_per_cm_per_sr": null, "lines": [{"frequency_cm-1": 11, "symmetry": "B2", "area_percent_of_strongest": null, "kinetic_energy_and_motion": "Te 34%, Au 33%, Ba 33%"}, {"frequency_cm-1": 22, "symmetry": "B3", "area_percent_of_strongest": null, "kinetic_energy_and_motion": "Te 44%, Ba 39%, Au 17%"}, {"frequency_cm-1": 34, "symmetry": "B3", "area_percent_of_strongest": null, "kinetic_energy_and_motion": "Au 84%"}, {"frequency_cm-1": 40, "symmetry": "B1", "area_percent_of_strongest": null, "kinetic_energy_and_motion": "Au 61%, Te 21%, Ba 17%"}, {"frequency_cm-1": 49, "symmetry": "B2", "area_percent_of_strongest": null, "kinetic_energy_and_motion": "Au 59%, Te 33%"}, {"frequency_cm-1": 64, "symmetry": "B2", "area_percent_of_strongest": null, "kinetic_energy_and_motion": "Te 62%, Au 22%"}, {"frequency_cm-1": 71, "symmetry": "A", "area_percent_of_strongest": null, "kinetic_energy_and_motion": "Au 100%"}, {"frequency_cm-1": 78, "symmetry": "B1", "area_percent_of_strongest": null, "kinetic_energy_and_motion": "Te 54%, Ba 38%"}, {"frequency_cm-1": 89, "symmetry": "B3", "area_percent_of_strongest": null, "kinetic_energy_and_motion": "Te 64%, Ba 35%"}, {"frequency_cm-1": 90, "symmetry": "A", "area_percent_of_strongest": null, "kinetic_energy_and_motion": "Te 100%"}, {"frequency_cm-1": 93, "symmetry": "B2", "area_percent_of_strongest": null, "kinetic_energy_and_motion": "Te 61%, Ba 39%"}, {"frequency_cm-1": 102, "symmetry": "B3", "area_percent_of_strongest": null, "kinetic_energy_and_motion": "Te 80%"}, {"frequency_cm-1": 118, "symmetry": "B1", "area_percent_of_strongest": null, "kinetic_energy_and_motion": "Te 67%, Ba 32%"}, {"frequency_cm-1": 138, "symmetry": "B1", "area_percent_of_strongest": null, "kinetic_energy_and_motion": "Te 100%; stretches Au–Te"}, {"frequency_cm-1": 139, "symmetry": "A", "area_percent_of_strongest": null, "kinetic_energy_and_motion": "Te 100%"}, {"frequency_cm-1": 147, "symmetry": "A", "area_percent_of_strongest": null, "kinetic_energy_and_motion": "Te 100%"}, {"frequency_cm-1": 177, "symmetry": "B3", "area_percent_of_strongest": null, "kinetic_energy_and_motion": "Au 51%, Te 49%; stretches Au–Te"}, {"frequency_cm-1": 180, "symmetry": "B2", "area_percent_of_strongest": null, "kinetic_energy_and_motion": "Te 51%, Au 49%; stretches Au–Te"}, {"frequency_cm-1": 333, "symmetry": "B3", "area_percent_of_strongest": null, "kinetic_energy_and_motion": "Si 89%; stretches Si–Te"}, {"frequency_cm-1": 345, "symmetry": "B1", "area_percent_of_strongest": null, "kinetic_energy_and_motion": "Si 89%; stretches Si–Te"}, {"frequency_cm-1": 353, "symmetry": "B2", "area_percent_of_strongest": null, "kinetic_energy_and_motion": "Si 88%; stretches Si–Te"}], "optical_modes_by_where_symmetry_allows_them": {"Raman": "4A", "Raman and infrared": "5B1 + 6B2 + 6B3"}, "mean_electronic_permittivity": null}, "ground_state": {"method": "r²SCAN+rVV10", "program": "dft", "energy_above_hull_meV_per_atom": 39, "magnetic_order": "none"}, "notes_on_the_results": {"notes": ["In r²SCAN+rVV10 the crystal has almost no gap, so any laser would be in resonance.", "In r²SCAN+rVV10 the least direct gap is only 0.24 eV, under our limit of 0.3 eV, below which the response to a field may not be converged.", "In r²SCAN+rVV10 the least direct gap is only 0.24 eV, under our limit of 0.7 eV, below which a response of third order depends strongly on the gap, and may not be converged. So the lines' areas, the permittivity and any longitudinal frequency are unsettled, and nothing that rests on them counts as a value.", "Its lines under 50 cm⁻¹ aren't counted among the strongest, in the shares or in the efficiencies. They lie close to the laser's own line, and their areas go nearly as the inverse square of an unsure frequency. As calculated, and in percent of the strongest line above 50 cm⁻¹, those areas are 22 at 11, 60 at 22, 51 at 34, 7 at 40 and 10 at 49 cm⁻¹.", "By the unsettled areas, the line of largest area above 50 cm⁻¹, at 139 cm⁻¹ and of symmetry A, has an efficiency of 18279 × 10⁻⁹ per cm and steradian, and 48% of the area of all the transverse lines above 50 cm⁻¹. Together, they have 37763 × 10⁻⁹ per cm and steradian.", "In the vibration at 139 cm⁻¹, with the largest move of an atom taken as 0.1 Å, the first-order changes of length include +0.04 Å for Si–Te (2.53 Å long), +0.09 Å for Au–Te (2.62 Å long) and −0.02 to −0.01 Å for Ba–Te (3.59 to 3.69 Å long).", "With a least direct gap of only 0.24 eV in r²SCAN+rVV10, the Raman strengths are rough, and in our test a gap of 1.2 eV gave ZnO the wrong strongest line. They grow fast as a gap narrows, so any error in the gap shows in them, and a laser of 2.33 eV that is near the real gap, or above it, gives other strengths, by resonance.", "The lowest frequency is too near zero to tell whether the crystal would distort, since for such a vibration a real one under 20 cm⁻¹ can't be told from an imaginary one."]}, "run_times": {"this_property": ["r²SCAN+rVV10 finite-difference Γ-point phonons with their ground state, 2 runs (8 atoms): 1.9 min (144 k-points) and 7.3 min (9×9×9 k-mesh) on 16 vCPUs (AMD EPYC).", "r²SCAN DFPT permittivity and Born charges with their ground state (8 atoms, 144 k-points, further k-points of its own for the field's response): 73 s on 16 vCPUs (AMD EPYC).", "r²SCAN DFPT Raman tensors and χ⁽²⁾ with their ground state (8 atoms, 4×4×4 k-mesh, 6×6×6 k-mesh for the density and further k-points of its own for the field's response): 27 min on 16 vCPUs (Intel Xeon).", "Together these used 10 vCPU-hours."]}}